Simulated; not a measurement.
{"formula": "BaTiO3", "space_group": "R3m", "property": "point defect", "of": {"defect": "Ru on Ba's site"}, "method": {"name": "DD-RSH-CAM supercell at one k-point, with the atoms relaxed from where r²SCAN left them after a search in PBEsol, and corrected for its size", "program": "VASP 6.6.1, with our DFT code for the band gap and the permittivities, and pydefect 0.10.1 for the correction", "known_error": "Only four levels of V to Ni in semiconductors were checked, which were 0.5 eV from measured ones on average and up to 1.2; those tests had no relaxation in the hybrid and no 4d or 5d guest. This method failed a later check on impurities of many sorts, though it would have passed without the cases in Ge. It missed 6 of 24 measured levels, and we allowed at most a fifth. With each missed one put at a band edge, it was off by 19% of the gap on average, and a guess of mid-gap by 28%. That leaves out 82 more, which it hadn't settled or hadn't been run for. Of the 17 in hosts other than Ge it missed 3, and was off by 14%, against that guess's 25%."}, "notes": ["Charges from +4 to −2 were calculated, in a supercell of 60 atoms whose images lie 9.8 Å apart. There, at one mean-value k-point, away from Γ, VASP relaxed 56 defect structures with PBEsol, and then, with r²SCAN, the best at each charge that the defect held. A relaxation stops, often at its first step in the second functional, once it is predicted to gain under 4 meV more in the first or 8 meV in the second, and that gain is counted. One that runs out of steps may have up to 50 meV left. The size correction (after Kumagai and Oba) uses a static permittivity of 24 to 46 by axis.", "Where Ru has a partly filled d or f shell, its levels are less sure, since its starting structures and spins come from semilocal functionals, and a hybrid too can misplace such a shell.", "The remaining notes are on the crystal's structure and ground state.", "The gap in r²SCAN is typically 20 to 30% too narrow, by our tests."], "caution": "Some of these results are doubtful; see the notes after them.", "structure": {"cell": {"a": 5.68, "c": 6.994}, "sites": [["Ba", "3a", 0, 0, 0], ["Ti", "3a", 0, 0, 0.4865], ["O", "9b", 0.1635, 0.8365, 0.3496]], "relaxed_in": "r²SCAN", "starting_structure": "a measured one from the Crystallography Open Database"}, "values": {"host_band_gap_eV": 5.22, "stable_charges": [4, 2, 1, 0, -1, -2], "further_charges_may_be_stable": true, "transition_levels": [{"charges": "+4/+2", "above_valence_band_eV": 1.61, "below_conduction_band_eV": 3.61}, {"charges": "+2/+1", "above_valence_band_eV": 2.26, "below_conduction_band_eV": 2.96}, {"charges": "+1/0", "above_valence_band_eV": 3.2, "below_conduction_band_eV": 2.02}, {"charges": "0/-1", "above_valence_band_eV": 3.96, "below_conduction_band_eV": 1.26}, {"charges": "-1/-2", "above_valence_band_eV": 4.72, "below_conduction_band_eV": 0.5}], "capture_of_a_carrier": {"charge_before": 2, "captures": "electron", "zero_phonon_line_eV": 2.96, "relaxation_energy_eV": 1.01, "mean_phonon_energy_meV": 73, "huang_rhys_factor": 14.0, "classical_barrier_to_nonradiative_capture_eV": 0.93, "emission_peak_if_radiative_eV": 1.95, "emission_width_at_300_K_eV": 0.68}}, "ground_state": {"method": "r²SCAN", "program": "our DFT code", "energy_above_hull_meV_per_atom": 0, "magnetic_order": "none"}, "notes_on_the_results": {"notes": ["VASP then relaxed the perfect cell and seven of the defect's structures in DD-RSH-CAM, on the same lattice. The perfect cell's atoms moved by up to 0.03 Å, which gained 0.18 eV, and the defect's structures were given the same moves beforehand. The valence-band top is the perfect cell's highest level, moved by r²SCAN's step from its k-point to the true top. The gap of 5.22 eV is DD-RSH-CAM's by our DFT code on r²SCAN's structure, plus the 0.26 eV by which relaxing widened it at the cell's k-point. DD-RSH-CAM's share of exact exchange falls from 100% at short range to 19% at long range, which is the inverse of the crystal's electronic permittivity, and is half way between at 0.3 Å. Where a band edge is made of d levels whose shell isn't full, DD-RSH-CAM's gap can be far too wide: by 1 to 3 eV in the monoxides from MnO to NiO (Liu et al., 2020, J. Phys.: Condens. Matter 32, 015502). In our tests it is 0.7 eV too wide in TiO₂, whose shell is empty, and in LiCoO₂, whose cobalt has no moment, it is 6.5 eV where HSE06 gives 4.2.", "With r²SCAN, VASP also ran the states that are stable or nearly so in a larger supercell, of 130 atoms whose images lie 12.7 Å apart, but at a charge of −1, a carrier that was held in the first cell didn't stay localised there. So they all keep the first cell's energies, of which that state's is less sure than usual.", "As the Fermi level rises through the gap, the defect's charge goes from +4 to +2, then +1, then 0, then −1, then −2. (+4/+2) lies 1.61 eV above the valence-band top and 3.61 eV below the conduction-band bottom. It takes more than one electron at once (negative U), and there the charge +3 lies 0.13 eV higher. (+2/+1) lies 2.26 eV above the valence-band top and 2.96 eV below the conduction-band bottom. (+1/0) lies 3.20 eV above the valence-band top and 2.02 eV below the conduction-band bottom. (0/−1) lies 3.96 eV above the valence-band top and 1.26 eV below the conduction-band bottom. (−1/−2) lies 4.72 eV above the valence-band top and 0.50 eV below the conduction-band bottom.", "Counting from the valence-band top, the study from r²SCAN's energies, in HSE06's gap of 4.0 eV, has (+4/+2) at 1.48 eV; (+2/+1) at 1.97 eV; (+1/0) at 2.55 eV; (0/−1) at 3.19 eV; (−1/−2) at 3.61 eV. That puts (+4/+2) 2.48 eV, (+2/+1) 1.99 eV, (+1/0) 1.42 eV, (0/−1) 0.77 eV and (−1/−2) 0.35 eV below HSE06's conduction-band bottom.", "At a charge of 0, it has 5 O at 1.98 to 2.23 Å, where Ba had 12 O at 2.76 to 2.94 Å (of which 7 O are now 3.19 to 3.95 Å away), and lies 1.0 Å off the site. At a charge of −1, with one unpaired electron and 76% of the atoms' spin on one Ru, it has 4 O at 2.02 to 2.12 Å, where Ba had 12 O at 2.76 to 2.94 Å (of which 8 O are now 3.20 to 4.21 Å away), and lies 1.6 Å off the site. At a charge of +1, with one unpaired electron and 97% of the atoms' spin on one Ru, it has 5 O at 1.92 to 2.13 Å, where Ba had 12 O at 2.76 to 2.94 Å (of which 7 O are now 3.19 to 3.92 Å away), and lies 1.0 Å off the site. At a charge of −2, it has 4 O at 2.08 to 2.12 Å, where Ba had 12 O at 2.76 to 2.94 Å (of which 8 O are now 3.33 to 4.31 Å away), and lies 1.8 Å off the site. At a charge of +2, with two unpaired electrons and 85% of the atoms' spin on one Ru, it has 5 O at 1.88 to 2.08 Å, where Ba had 12 O at 2.76 to 2.94 Å (of which 7 O are now 3.23 to 3.95 Å away), and lies 1.0 Å off the site.", "The defect's own relaxation in DD-RSH-CAM gained 0.36 eV at +4, 0.20 eV at +3, 0.13 eV at +2, 0.14 eV at +1, 0.08 eV at 0, 0.31 eV at −1 and 0.33 eV at −2.", "At a charge of +2 the defect can capture an electron from the conduction-band bottom, which frees 2.96 eV. The atoms then move, by 1.8 amu^½ Å in mass-weighted distance, and give 1.01 eV to phonons, so the emission peaks at 1.95 eV. Of that relaxation, 0.34 eV is the correction for the cell's size, mostly for the ions' polarisation beyond it. The motion and its forces are only those within the cell. By the forces that set off that motion, the phonons' mean energy is 73 meV, and so the Huang–Rhys factor is 14. That makes the band 0.64 eV wide at half its height in the cold, and 0.68 eV at 300 K. The two states' parabolas cross 0.93 eV up, which is the classical barrier to capture without light. Any error in DD-RSH-CAM's gap passes into these energies. Stiff modes rule the phonons' mean energy, so the Huang–Rhys factor is a lower bound. This isn't the light of a transition within Ru's own d or f shells, which wasn't calculated. This hybrid's light wasn't checked against measurement.", "No charge more positive than +4 was calculated, though it may reach one, so a level may be missing. Each charge's spin was chosen at a k-point that splits degenerate levels, and in PBEsol unless another came close there, so a higher one may be the true one. An electron that might trap itself beside it wasn't sought. Only the nearest neighbours are listed, so longer bonds may be left out.", "In the study in r²SCAN, the last electron at a charge of −2 is bound hardly more deeply, if at all, than one that traps itself in the perfect crystal, which gains 0.27 eV with its self-interaction avoided. So it may belong or pass to the host, and that charge may not be stable.", "The functionals r²SCAN, HSE06 and DD-RSH-CAM agree that this defect can turn positive (a donor level) or negative (an acceptor level), and that it is stable at a charge of +4, +2, +1, 0, −1 and −2. A level counts here however deep it is, and needn't dope the crystal. Further charges may be stable in each. Of the levels that can be compared, (+2/+1) differs most: r²SCAN, HSE06 and DD-RSH-CAM put it 50%, 44% and 43% of the way up their gaps, and differ by 7% of the gap. These results aren't independent: each hybrid starts from r²SCAN's structures and spins and tries no other charge, and r²SCAN takes HSE06's band edges."]}, "run_times": {"this_property": ["Our DFT code, r²SCAN DFPT permittivity and Born charges with their ground state (5 atoms, 128 k-points, further k-points of its own for the field's response): 5 s on 4 vCPUs (AMD EPYC).", "Our DFT code, RPA@r²SCAN dielectric matrix at one q-point with its ground state (5 atoms, 2×2×2 k-mesh, 585 empty bands, 150 eV screening cutoff): 3 s on 4 vCPUs (AMD EPYC).", "Our DFT code, DD-RSH-CAM single point (5 atoms, 128 k-points): 12 s on 16 vCPUs (AMD EPYC).", "Our DFT code, DD-RSH-CAM's screened stand-in single point with band energies (5 atoms, 128 k-points, bands at 2 k-points): 19 s on 16 vCPUs (AMD EPYC).", "Our DFT code, r²SCAN single point, 2 runs (5 atoms): 6 s (128 k-points) and 8 s (9×9×9 k-mesh) on 4 vCPUs (AMD EPYC).", "Our DFT code, HSE06 single point with band energies (5 atoms, 128 k-points, bands at 2 k-points): 14 s on 16 vCPUs (AMD EPYC).", "Our DFT code, r²SCAN single point with band energies (5 atoms, 250 k-points, bands at 4 k-points): 6 s on 4 vCPUs (AMD EPYC).", "Our DFT code, r²SCAN DFPT Γ-point phonons, permittivity and Born charges with their ground state (5 atoms, 128 k-points, further k-points of its own for the field's response): 19 s on 4 vCPUs (AMD EPYC).", "pydefect, finite-size charge corrections, 72 runs: 1 to 5 s each on 4 vCPUs, summing to 2.9 min.", "Its runs, timed or not, include those on the perfect crystal, and the semilocal search for the defect's structures."]}}